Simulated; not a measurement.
{"formula": "CaMn4Al8", "space_group": "I4/mmm", "property": "surface energy and work function", "of": {"face": "(1 0 0)", "terminations": ["CaAl4, with Al at 1.45 Å beneath it as cut", "Al, with Al at 0.69 Å and 4 Mn at 0.90 Å beneath it as cut"]}, "method": {"name": "r²SCAN on a slab", "program": "dft", "known_error": "In our r²SCAN tests on four faces of Fe and Ni, work functions were 0.25 to 1.0 eV too low, and Fe's mean surface energy matched measurement; other magnets' are untested."}, "notes": ["The slab was started in the crystal's magnetic order, and no other was tried at the face.", "The surface stress is rough: in our test on one face of a metal, it went from 0.8 to 1.9 N/m with the mesh and the thickness.", "The moments are sizes, for each element's outermost atoms, however deep those lie. Each is within a sphere whose radius is about 0.4 of its atom's shortest bond, so a change in that bond at the face changes the value by that alone.", "The cut breaks 23.7 Al–Al (2.77 to 3.27 Å), 17.2 Mn–Al (2.59 to 2.71 Å), 8.6 Ca–Mn (3.44 Å) and 6.5 Ca–Al (3.01 to 3.30 Å) bonds per nm², for the two new faces together.", "The slab's two sides differ, so its energy and stress are their means, and any pair of numbers is in the order of the terminations.", "The slab is bare and stoichiometric. A learned potential (PET-OMat) chose its cut and starting positions, from which r²SCAN relaxed it, with its middle held. A reconstruction may have been missed, and no other thickness was tried.", "The remaining notes are on the crystal's structure and ground state.", "r²SCAN can give a metal moments that are too large, or that the real one lacks, and can choose the wrong order."], "caution": "The crystal's structure or ground state is in some doubt; see the notes after the results.", "values": {"mean_surface_energy_J_per_m2": 1.34, "work_function_eV": [3.98, 4.42], "mean_tensile_surface_stress_averaged_over_directions_N_per_m": 0.3, "outer_atoms_move_out_from_slab_middle_A": [{"Al": {"least": -0.09, "greatest": 0.02}, "Ca": 0.11}, {"Al": -0.06}], "moment_within_spheres_of_topmost_atoms_μB": [{"Mn": 3.1}, {"Mn": 3.49}], "their_moment_within_spheres_in_the_crystal_μB": [{"Mn": 3.02}, {"Mn": 3.02}]}, "structure": {"cell": {"a": 8.93, "c": 5.205}, "sites": [["Ca", "2a", 0, 0, 0], ["Mn", "8f", 0.25, 0.25, 0.25], ["Al", "8i", 0.3432, 0, 0], ["Al", "8j", 0.2719, 0.5, 0]], "relaxed_in": "r²SCAN", "starting_structure": "a calculated one from the Materials Project", "slab": {"atoms": 78, "thickness_A": 13.4, "surface_cell": {"a": 10.41, "b": 10.36, "gamma": 120.5}}}, "ground_state": {"method": "r²SCAN", "program": "dft", "energy_above_hull_meV_per_atom": 16, "magnetic_order": "antiferromagnetic"}, "notes_on_the_results": {"notes": ["Another cut of this face gives 1.34 J/m², as the mean of its two sides.", "The remaining notes are on the crystal's structure and ground state.", "A non-collinear magnetic order, of which none was calculated, is likely to be lower.", "In its magnetic order, a distortion strains the crystal by up to 0.3% and shifts atoms by up to 0.05 Å, which is averaged out in the structure that is given."]}, "run_times": {"this_property": ["The learned potential PET-OMat, first guess at the structure, which DFT may not use (26 atoms): 14 s on 4 vCPUs (AMD EPYC).", "The learned potential PET-OMat, screening and relaxations of candidate slabs, 4 runs: from 33 s (at most 96 atoms, 1 face) to 3.6 min (at most 193 atoms, 5 faces) on 16 vCPUs (AMD EPYC), summing to 7.0 min.", "r²SCAN relaxation in a fixed cell, 6 runs (spin-polarised, cell with vacuum): from 2.1 min (52 atoms, 24 k-points, 5 steps) to 5.8 min (52 atoms, 36 k-points, 6 steps) on 16 vCPUs (AMD EPYC), summing to 20 min.", "r²SCAN single point, 9 runs (spin-polarised): from 2.3 min (26 atoms, 8×8×8 k-mesh) to 5.8 min (52 atoms, 64 k-points, cell with vacuum) on 16 vCPUs (AMD EPYC), summing to 32 min.", "Together these used 16 vCPU-hours.", "These runs were for 6 cuts of its faces together."]}}